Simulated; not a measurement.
{"material": "PdSn on Si(001)", "family": "metallic compounds on silicon and germanium", "design": {"semiconductor": "Si", "face": "(001)", "contact": "PdSn"}, "name": "PdSn on Si(001)", "semiconductor": "Si", "semiconductor_face": "(001)", "contact": "PdSn", "contact_structure": "relaxed from COD 9008938", "contact_space_group": "Pnma", "spin": "none, so any magnetic order is left out", "terminating_element": null, "segregated_element": null, "method": "Periodic cells of alternating semiconductor and contact, each with two interfaces and its own orientation of the contact, which takes the strain. The learned potential PET-MAD chose each cell's endings and arrangement. Our DFT code then relaxed all but the semiconductor's middle in r²SCAN (PAW, 480 eV). A barrier joins r²SCAN's Fermi level to the bulk's HSE06 band edges through the electrostatic potential in that middle, with spin–orbit coupling in the valence edge. It and the interface energy are means of the cell's two interfaces. The interface energy is against the bulk semiconductor and the strained contact, whose strain energy is the learned potential's, at the chemical potentials given, which are in the middle of any range that is left free, and against the pure element for any added atoms. That with no reservoir has each cell at the potentials that favour it least, of those that the two crystals allow. A relaxation has settled once its forces are under 0.12 eV/Å and the next step promises under 0.03 eV, or once they are under 0.35 eV/Å and two steps have gained under 0.03 eV.", "check_against_measurements": {"summary": "This method failed its comparison with measurements on such contacts. Against published barriers of 12 compound contacts on Si and Ge, half of them sputtered nitrides and most with one reading, it was 0.30 eV off (root mean square). The difference between two contacts was 0.36 eV off, which is worse than the 0.26 eV of predicting none, and had the right sign in only 7 of 18 pairs that differ by 0.2 eV or more. Three of the nitrides, including the worst miss, had an amorphous layer at the interface, which the calculation lacks, but it fails without them too. SiGe and interface energies are unchecked. So these values are this method's, and aren't known to be a real contact's.", "properties": {}}, "notes": ["every interface is clean and at 0 K; the search lets the outer 3 to 4 Å of each crystal mix, which for a reactive metal can take up most or all of the contact, as that may be only 11 Å thick", "the search is short and can miss the lowest arrangement, and the barriers have no image lowering or band bending", "the k-mesh is shifted to leave out the zone's centre, so states at a band's very edge aren't sampled; a negative barrier means that the Fermi level lies in the band, and its size is rough", "VASP supplied the band edges' small steps from the k-mesh to the true extrema, and the spin–orbit shift"], "electron_barrier_eV": 0.58, "hole_barrier_eV": 0.54, "hse06_band_gap_eV": 1.12, "interface_energy_J_per_m2": 0.72, "interface_energy_with_no_reservoir_J_per_m2": 1.11, "values_are": "means over the cells", "cells_without_a_result": 0, "barrier_standard_error_eV": 0.08, "barrier_standard_error_is": "from the 0.14 eV by which such a contact's cells usually scatter", "chemical_potentials_against_the_elements_eV": {"Si": 0.0, "Pd": -0.57, "Sn": -0.57}, "cells": [{"contact_face": "(011)", "contact_strains_percent": [1.8, -5.9], "area_angstrom2": 88.8, "formula": "Pd40Si96Sn32", "electron_barrier_eV": 0.64, "hole_barrier_eV": 0.47, "interface_energy_J_per_m2": 0.53, "k_mesh": [4, 2, 1], "largest_force_eV_per_angstrom": 0.055, "relaxation_settled": true, "thickest_mixed_layer_angstrom": 0.0, "contact_atoms": 72, "contact_atoms_over_3.6_angstrom_from_the_semiconductors": 48, "structure_from_the_learned_potential": {"lattice_angstrom": [[7.693, 0.0, 0.0], [0.0, 11.539, 0.0], [-0.306, 0.957, 37.228]], "species": ["Sn", "Sn", "Sn", "Sn", "Sn", "Sn", "Sn", "Sn", "Pd", "Pd", "Pd", "Pd", "Pd", "Pd", "Pd", "Pd", "Si", "Si", "Si", "Si", "Si", "Si", "Si", "Si", "Si", "Si", "Si", "Si", "Si", "Si", "Si", "Si", "Si", "Si", "Si", "Si", "Si", "Si", "Si", "Si", "Si", "Si", "Si", "Si", "Si", "Si", "Si", "Si", "Si", "Si", "Si", "Si", "Si", "Si", "Si", "Si", "Si", "Si", "Si", "Si", "Si", "Si", "Si", "Si", "Si", "Si", "Si", "Si", "Si", "Si", "Si", "Si", "Si", "Si", "Si", "Si", "Si", "Si", "Si", "Si", "Si", "Si", "Si", "Si", "Si", "Si", "Si", "Si", "Si", "Si", "Si", "Si", "Si", "Si", "Si", "Si", "Si", "Si", "Si", "Si", "Si", "Si", "Si", "Si", "Si", "Si", "Si", "Si", "Si", "Si", "Si", "Si", "Pd", "Pd", "Pd", "Pd", "Pd", "Pd", "Pd", "Pd", "Sn", "Sn", "Sn", "Sn", "Sn", "Sn", "Sn", "Sn", "Pd", "Pd", "Pd", "Pd", "Pd", "Pd", "Pd", "Pd", "Sn", "Sn", "Sn", "Sn", "Sn", "Sn", "Sn", "Sn", "Pd", "Pd", "Pd", "Pd", "Pd", "Pd", "Pd", "Pd", "Sn", "Sn", "Sn", "Sn", "Sn", "Sn", "Sn", "Sn", "Pd", "Pd", "Pd", "Pd", "Pd", "Pd", "Pd", "Pd"], "cartesian_positions_angstrom": [[2.28, 9.091, -13.92], [6.124, 2.461, -13.91], [6.083, 8.427, -13.734], [2.238, 3.12, -13.728], [1.284, 6.292, -12.773], [5.129, 5.257, -12.762], [0.089, 11.314, -12.547], [3.934, 0.236, -12.546], [3.769, 7.51, -12.094], [7.619, 4.041, -12.089], [6.802, 7.074, -11.414], [5.601, 9.929, -11.403], [2.952, 4.468, -11.408], [1.753, 1.621, -11.399], [2.214, 10.002, -11.354], [6.061, 1.548, -11.352], [0.045, 9.078, -10.482], [3.891, 2.465, -10.48], [3.863, 6.245, -10.009], [0.017, 5.303, -10.005], [0.03, 2.774, -9.998], [3.874, 8.774, -10.0], [2.034, 1.976, -8.92], [5.88, 9.571, -8.924], [1.871, 9.554, -8.912], [5.719, 1.993, -8.91], [1.937, 5.748, -8.762], [5.782, 5.799, -8.764], [1.905, 11.541, -7.58], [5.755, 0.006, -7.582], [5.731, 3.85, -7.456], [1.885, 7.698, -7.457], [1.985, 3.822, -7.444], [5.833, 7.726, -7.446], [3.835, -0.006, -6.173], [3.858, 3.84, -6.068], [3.855, 7.703, -6.136], [-0.013, 0.007, -6.171], [0.008, 3.838, -6.135], [0.012, 7.7, -6.068], [3.846, 1.923, -4.76], [3.846, 5.77, -4.76], [3.846, 9.616, -4.76], [0.0, 1.923, -4.76], [0.0, 5.77, -4.76], [0.0, 9.616, -4.76], [5.77, 9.616, -3.4], [5.77, 1.923, -3.4], [5.77, 5.77, -3.4], [1.923, 9.616, -3.4], [1.923, 1.923, -3.4], [1.923, 5.77, -3.4], [5.77, 11.539, -2.04], [5.77, 3.846, -2.04], [5.77, 7.693, -2.04], [1.923, 11.539, -2.04], [1.923, 3.846, -2.04], [1.923, 7.693, -2.04], [0.0, 7.693, -0.68], [0.0, 0.0, -0.68], [0.0, 3.846, -0.68], [3.846, 7.693, -0.68], [3.846, 0.0, -0.68], [3.846, 3.846, -0.68], [0.0, 9.616, 0.68], [0.0, 1.923, 0.68], [0.0, 5.77, 0.68], [3.846, 9.616, 0.68], [3.846, 1.923, 0.68], [3.846, 5.77, 0.68], [1.923, 5.77, 2.04], [1.923, 9.616, 2.04], [1.923, 1.923, 2.04], [5.77, 5.77, 2.04], [5.77, 9.616, 2.04], [5.77, 1.923, 2.04], [1.923, 7.693, 3.4], [1.923, 11.539, 3.4], [1.923, 3.846, 3.4], [5.77, 7.693, 3.4], [5.77, 11.539, 3.4], [5.77, 3.846, 3.4], [3.846, 3.846, 4.76], [3.846, 7.693, 4.76], [3.846, 0.0, 4.76], [0.0, 3.846, 4.76], [0.0, 7.693, 4.76], [0.0, 0.0, 4.76], [3.838, 5.776, 6.066], [3.858, 9.622, 6.172], [3.838, 1.913, 6.137], [7.686, 5.778, 6.136], [7.705, 9.61, 6.172], [7.682, 1.915, 6.068], [5.708, 5.794, 7.446], [1.86, 1.891, 7.446], [5.81, 1.919, 7.457], [1.966, 5.767, 7.454], [1.939, 9.612, 7.581], [5.784, 9.614, 7.58], [5.762, 3.866, 8.763], [1.916, 3.82, 8.761], [5.821, 0.061, 8.911], [1.976, 7.622, 8.908], [5.664, 7.639, 8.921], [1.815, 0.045, 8.922], [7.666, 6.844, 10.0], [3.819, 0.843, 10.003], [3.834, 3.371, 10.006], [7.683, 4.31, 10.007], [3.8, 7.15, 10.481], [7.645, 0.536, 10.485], [5.481, 11.157, 11.354], [1.633, 8.068, 11.352], [5.938, 7.99, 11.394], [4.736, 5.144, 11.414], [2.091, 11.235, 11.393], [0.89, 2.538, 11.419], [0.076, 5.572, 12.082], [3.926, 2.111, 12.087], [7.604, 9.842, 12.543], [3.757, 9.384, 12.543], [2.557, 4.359, 12.761], [6.407, 3.327, 12.773], [5.446, 6.495, 13.73], [1.601, 1.19, 13.734], [5.405, 0.53, 13.919], [1.56, 7.157, 13.914], [3.841, 8.238, 14.992], [3.728, 2.463, 14.938], [7.685, 10.988, 14.994], [7.574, 5.228, 14.933], [3.242, 5.369, 15.185], [3.224, 11.103, 15.271], [7.07, 8.128, 15.25], [7.083, 2.319, 15.203], [1.605, 9.289, 16.342], [1.573, 3.563, 16.3], [5.451, 9.928, 16.342], [5.418, 4.14, 16.305], [7.524, 6.433, 17.352], [7.544, 0.667, 17.397], [3.682, 7.002, 17.389], [3.69, 1.274, 17.362], [5.88, 8.219, 18.464], [5.91, 2.48, 18.436], [2.07, 10.993, 18.454], [2.027, 5.221, 18.446], [5.35, 5.352, 18.785], [5.307, 11.119, 18.773], [1.464, 8.093, 18.791], [1.494, 2.354, 18.762], [3.686, 9.298, 19.864], [3.694, 3.572, 19.838], [7.524, 9.906, 19.831], [7.546, 4.139, 19.876], [1.957, 6.433, 20.924], [1.925, 0.647, 20.885], [5.802, 7.014, 20.928], [5.77, 1.286, 20.884], [0.291, 8.255, 22.028], [0.305, 2.444, 21.981], [4.152, 11.006, 21.953], [4.136, 5.203, 22.045], [7.493, 5.344, 22.295], [7.382, 11.126, 22.232], [3.646, 8.111, 22.292], [3.538, 2.336, 22.233]]}, "structure_relaxed_in_r2scan": {"lattice_angstrom": [[7.693, 0.0, 0.0], [0.0, 11.539, 0.0], [-0.333, 0.944, 37.201]], "species": ["Sn", "Sn", "Sn", "Sn", "Sn", "Sn", "Sn", "Sn", "Pd", "Pd", "Pd", "Pd", "Pd", "Pd", "Pd", "Pd", "Si", "Si", "Si", "Si", "Si", "Si", "Si", "Si", "Si", "Si", "Si", "Si", "Si", "Si", "Si", "Si", "Si", "Si", "Si", "Si", "Si", "Si", "Si", "Si", "Si", "Si", "Si", "Si", "Si", "Si", "Si", "Si", "Si", "Si", "Si", "Si", "Si", "Si", "Si", "Si", "Si", "Si", "Si", "Si", "Si", "Si", "Si", "Si", "Si", "Si", "Si", "Si", "Si", "Si", "Si", "Si", "Si", "Si", "Si", "Si", "Si", "Si", "Si", "Si", "Si", "Si", "Si", "Si", "Si", "Si", "Si", "Si", "Si", "Si", "Si", "Si", "Si", "Si", "Si", "Si", "Si", "Si", "Si", "Si", "Si", "Si", "Si", "Si", "Si", "Si", "Si", "Si", "Si", "Si", "Si", "Si", "Pd", "Pd", "Pd", "Pd", "Pd", "Pd", "Pd", "Pd", "Sn", "Sn", "Sn", "Sn", "Sn", "Sn", "Sn", "Sn", "Pd", "Pd", "Pd", "Pd", "Pd", "Pd", "Pd", "Pd", "Sn", "Sn", "Sn", "Sn", "Sn", "Sn", "Sn", "Sn", "Pd", "Pd", "Pd", "Pd", "Pd", "Pd", "Pd", "Pd", "Sn", "Sn", "Sn", "Sn", "Sn", "Sn", "Sn", "Sn", "Pd", "Pd", "Pd", "Pd", "Pd", "Pd", "Pd", "Pd"], "cartesian_positions_angstrom": [[2.253, 9.06, -13.924], [6.093, 2.497, -13.906], [6.067, 8.443, -13.77], [2.222, 3.122, -13.758], [1.323, 6.285, -12.783], [5.176, 5.249, -12.752], [0.084, 11.354, -12.528], [3.936, 0.19, -12.531], [3.798, 7.497, -12.078], [7.634, 4.046, -12.058], [6.845, 7.119, -11.46], [5.637, 9.914, -11.405], [2.993, 4.424, -11.455], [1.801, 1.62, -11.406], [2.19, 10.005, -11.348], [6.024, 1.539, -11.34], [0.041, 9.109, -10.464], [3.885, 2.444, -10.444], [3.843, 6.22, -10.022], [-0.0, 5.326, -10.019], [0.039, 2.728, -10.013], [3.877, 8.804, -10.016], [2.028, 1.954, -8.913], [5.868, 9.582, -8.917], [1.884, 9.562, -8.911], [5.74, 1.974, -8.907], [1.915, 5.761, -8.762], [5.76, 5.787, -8.764], [1.909, 11.534, -7.568], [5.755, 0.002, -7.569], [5.727, 3.845, -7.455], [1.877, 7.699, -7.451], [1.978, 3.823, -7.455], [5.826, 7.72, -7.454], [3.836, -0.007, -6.167], [3.851, 3.836, -6.071], [3.853, 7.701, -6.14], [-0.011, 0.007, -6.167], [0.007, 3.84, -6.14], [0.004, 7.703, -6.068], [3.846, 1.923, -4.76], [3.846, 5.77, -4.76], [3.846, 9.616, -4.76], [0.0, 1.923, -4.76], [0.0, 5.77, -4.76], [0.0, 9.616, -4.76], [5.77, 9.616, -3.4], [5.77, 1.923, -3.4], [5.77, 5.77, -3.4], [1.923, 9.616, -3.4], [1.923, 1.923, -3.4], [1.923, 5.77, -3.4], [5.77, 11.539, -2.04], [5.77, 3.846, -2.04], [5.77, 7.693, -2.04], [1.923, 11.539, -2.04], [1.923, 3.846, -2.04], [1.923, 7.693, -2.04], [0.0, 7.693, -0.68], [0.0, 0.0, -0.68], [0.0, 3.846, -0.68], [3.846, 7.693, -0.68], [3.846, 0.0, -0.68], [3.846, 3.846, -0.68], [0.0, 9.616, 0.68], [0.0, 1.923, 0.68], [0.0, 5.77, 0.68], [3.846, 9.616, 0.68], [3.846, 1.923, 0.68], [3.846, 5.77, 0.68], [1.923, 5.77, 2.04], [1.923, 9.616, 2.04], [1.923, 1.923, 2.04], [5.77, 5.77, 2.04], [5.77, 9.616, 2.04], [5.77, 1.923, 2.04], [1.923, 7.693, 3.4], [1.923, 11.539, 3.4], [1.923, 3.846, 3.4], [5.77, 7.693, 3.4], [5.77, 11.539, 3.4], [5.77, 3.846, 3.4], [3.846, 3.846, 4.76], [3.846, 7.693, 4.76], [3.846, 0.0, 4.76], [0.0, 3.846, 4.76], [0.0, 7.693, 4.76], [0.0, 0.0, 4.76], [3.843, 5.78, 6.071], [3.857, 9.623, 6.168], [3.84, 1.915, 6.14], [7.686, 5.777, 6.14], [7.704, 9.61, 6.168], [7.69, 1.913, 6.069], [5.716, 5.792, 7.456], [1.868, 1.896, 7.456], [5.816, 1.916, 7.452], [1.967, 5.771, 7.456], [1.938, 9.614, 7.571], [5.784, 9.62, 7.57], [5.781, 3.854, 8.764], [1.935, 3.829, 8.767], [5.808, 0.053, 8.913], [1.954, 7.64, 8.909], [5.666, 7.66, 8.915], [1.826, 0.034, 8.92], [7.654, 6.887, 10.017], [3.816, 0.811, 10.022], [3.852, 3.397, 10.025], [7.695, 4.288, 10.023], [3.81, 7.171, 10.447], [7.653, 0.508, 10.465], [5.506, 11.153, 11.353], [1.67, 8.074, 11.344], [5.894, 7.997, 11.409], [4.701, 5.192, 11.462], [2.055, 11.243, 11.41], [0.849, 2.498, 11.464], [0.061, 5.569, 12.063], [3.898, 2.123, 12.083], [7.611, 9.802, 12.533], [3.758, 9.427, 12.535], [2.518, 4.369, 12.76], [6.372, 3.333, 12.792], [5.478, 6.502, 13.764], [1.631, 1.177, 13.777], [5.446, 0.559, 13.93], [1.604, 7.125, 13.914], [3.858, 8.244, 14.997], [3.755, 2.448, 14.94], [7.706, 10.976, 15.0], [7.606, 5.236, 14.923], [3.323, 5.349, 15.129], [3.297, 11.083, 15.245], [7.141, 8.144, 15.195], [7.167, 2.334, 15.174], [1.646, 9.299, 16.339], [1.626, 3.603, 16.285], [5.504, 9.902, 16.342], [5.465, 4.109, 16.278], [7.525, 6.444, 17.323], [7.537, 0.672, 17.406], [3.671, 6.97, 17.38], [3.693, 1.272, 17.353], [5.85, 8.188, 18.488], [5.893, 2.477, 18.461], [2.058, 11.008, 18.467], [1.991, 5.232, 18.494], [5.378, 5.334, 18.72], [5.313, 11.099, 18.746], [1.477, 8.09, 18.752], [1.52, 2.378, 18.724], [3.678, 9.295, 19.859], [3.699, 3.595, 19.831], [7.526, 9.895, 19.805], [7.538, 4.121, 19.891], [1.901, 6.458, 20.934], [1.863, 0.665, 20.871], [5.742, 6.963, 20.926], [5.723, 1.268, 20.873], [0.198, 8.232, 22.038], [0.225, 2.419, 22.024], [4.071, 11.024, 21.969], [4.043, 5.217, 22.078], [7.454, 5.329, 22.288], [7.355, 11.127, 22.209], [3.611, 8.117, 22.27], [3.509, 2.322, 22.214]]}}, {"contact_face": "(001)", "contact_strains_percent": [-2.1, -5.9], "area_angstrom2": 88.8, "formula": "Pd35Si102Sn24", "electron_barrier_eV": 0.61, "hole_barrier_eV": 0.51, "interface_energy_J_per_m2": 0.63, "k_mesh": [4, 2, 1], "largest_force_eV_per_angstrom": 0.106, "relaxation_settled": true, "thickest_mixed_layer_angstrom": 0.0, "contact_atoms": 59, "contact_atoms_over_3.6_angstrom_from_the_semiconductors": 32, "structure_from_the_learned_potential": {"lattice_angstrom": [[7.693, 0.0, 0.0], [0.0, 11.539, 0.0], [1.903, -2.097, 35.268]], "species": ["Sn", "Sn", "Sn", "Sn", "Sn", "Sn", "Sn", "Sn", "Pd", "Pd", "Pd", "Pd", "Pd", "Pd", "Pd", "Pd", "Pd", "Si", "Si", "Si", "Si", "Si", "Si", "Si", "Si", "Si", "Si", "Si", "Si", "Si", "Si", "Si", "Si", "Si", "Si", "Si", "Si", "Si", "Si", "Si", "Si", "Si", "Si", "Si", "Si", "Si", "Si", "Si", "Si", "Si", "Si", "Si", "Si", "Si", "Si", "Si", "Si", "Si", "Si", "Si", "Si", "Si", "Si", "Si", "Si", "Si", "Si", "Si", "Si", "Si", "Si", "Si", "Si", "Si", "Si", "Si", "Si", "Si", "Si", "Si", "Si", "Si", "Si", "Si", "Si", "Si", "Si", "Si", "Si", "Si", "Si", "Si", "Si", "Si", "Si", "Si", "Si", "Si", "Si", "Si", "Si", "Si", "Si", "Si", "Si", "Si", "Si", "Si", "Si", "Si", "Si", "Si", "Si", "Si", "Si", "Si", "Si", "Si", "Si", "Pd", "Pd", "Pd", "Pd", "Pd", "Pd", "Pd", "Pd", "Pd", "Pd", "Sn", "Sn", "Sn", "Sn", "Sn", "Sn", "Sn", "Sn", "Pd", "Pd", "Pd", "Pd", "Pd", "Pd", "Pd", "Pd", "Sn", "Sn", "Sn", "Sn", "Sn", "Sn", "Sn", "Sn", "Pd", "Pd", "Pd", "Pd", "Pd", "Pd", "Pd", "Pd"], "cartesian_positions_angstrom": [[1.92, 10.638, -13.878], [5.791, 10.628, -13.888], [5.773, 4.81, -13.698], [1.94, 4.833, -13.719], [7.711, 2.306, -13.052], [3.842, 2.17, -12.913], [3.858, 7.974, -12.651], [7.703, 7.578, -12.531], [7.694, 11.397, -12.128], [1.824, 9.305, -11.424], [5.884, 9.303, -11.424], [5.518, 6.229, -11.349], [2.197, 6.243, -11.349], [6.254, 3.422, -11.191], [1.527, 3.435, -11.244], [2.467, 0.712, -11.08], [5.23, 0.726, -11.083], [7.71, 5.338, -10.463], [3.854, 10.272, -10.465], [7.699, 1.466, -10.176], [3.85, 4.924, -10.131], [7.7, 10.33, -10.0], [3.848, 2.5, -10.008], [1.882, 5.724, -8.908], [5.827, 5.723, -8.914], [5.679, 9.663, -8.914], [2.028, 9.663, -8.914], [1.89, 1.928, -8.783], [5.809, 1.934, -8.786], [5.76, 7.694, -7.565], [1.934, 7.696, -7.561], [1.961, 11.525, -7.456], [5.738, 11.527, -7.461], [1.879, 3.869, -7.456], [5.82, 3.872, -7.456], [3.85, 0.002, -6.085], [3.848, 3.85, -6.134], [3.848, 7.687, -6.158], [0.001, -0.009, -6.128], [0.002, 3.85, -6.075], [-0.001, 7.701, -6.171], [3.846, 1.923, -4.76], [3.846, 5.77, -4.76], [3.846, 9.616, -4.76], [0.0, 1.923, -4.76], [0.0, 5.77, -4.76], [0.0, 9.616, -4.76], [5.77, 9.616, -3.4], [5.77, 1.923, -3.4], [5.77, 5.77, -3.4], [1.923, 9.616, -3.4], [1.923, 1.923, -3.4], [1.923, 5.77, -3.4], [5.77, 11.539, -2.04], [5.77, 3.846, -2.04], [5.77, 7.693, -2.04], [1.923, 11.539, -2.04], [1.923, 3.846, -2.04], [1.923, 7.693, -2.04], [0.0, 7.693, -0.68], [0.0, 0.0, -0.68], [0.0, 3.846, -0.68], [3.846, 7.693, -0.68], [3.846, 0.0, -0.68], [3.846, 3.846, -0.68], [0.0, 9.616, 0.68], [0.0, 1.923, 0.68], [0.0, 5.77, 0.68], [3.846, 9.616, 0.68], [3.846, 1.923, 0.68], [3.846, 5.77, 0.68], [1.923, 5.77, 2.04], [1.923, 9.616, 2.04], [1.923, 1.923, 2.04], [5.77, 5.77, 2.04], [5.77, 9.616, 2.04], [5.77, 1.923, 2.04], [1.923, 7.693, 3.4], [1.923, 11.539, 3.4], [1.923, 3.846, 3.4], [5.77, 7.693, 3.4], [5.77, 11.539, 3.4], [5.77, 3.846, 3.4], [3.846, 3.846, 4.76], [3.846, 7.693, 4.76], [3.846, 0.0, 4.76], [0.0, 3.846, 4.76], [0.0, 7.693, 4.76], [0.0, 0.0, 4.76], [3.846, 5.767, 6.12], [3.848, 9.614, 6.126], [3.845, 1.926, 6.129], [7.689, 5.768, 6.119], [7.689, 9.614, 6.127], [7.691, 1.926, 6.129], [1.922, 9.603, 7.487], [5.768, 9.612, 7.5], [5.767, 1.929, 7.496], [1.921, 1.92, 7.497], [5.768, 5.76, 7.482], [1.92, 5.78, 7.476], [5.768, 11.549, 8.855], [1.921, 11.522, 8.848], [5.765, 3.854, 8.872], [1.919, 3.869, 8.838], [5.768, 7.669, 8.843], [1.921, 7.684, 8.86], [3.841, 11.505, 10.21], [7.694, 11.504, 10.21], [7.704, 3.884, 10.259], [3.825, 3.883, 10.258], [3.853, 7.624, 10.217], [7.683, 7.623, 10.218], [7.797, 1.912, 11.564], [3.738, 1.913, 11.564], [3.929, 9.554, 11.544], [7.603, 9.553, 11.544], [7.693, 5.831, 11.752], [3.841, 5.831, 11.75], [5.769, 4.326, 12.12], [1.924, 4.284, 12.135], [5.767, 1.787, 12.882], [1.919, 1.801, 13.176], [1.919, 9.531, 12.904], [5.764, 9.582, 13.124], [1.92, 6.776, 13.032], [5.765, 6.809, 13.039], [3.834, 11.459, 13.073], [7.696, 11.458, 13.073], [7.632, 3.392, 14.086], [3.904, 3.388, 14.086], [3.806, 8.198, 14.334], [7.726, 8.197, 14.33], [5.763, 0.256, 15.08], [1.92, -0.275, 15.06], [1.921, 5.608, 15.451], [5.764, 6.08, 15.622], [4.105, 10.081, 16.29], [4.048, 4.308, 16.582], [7.424, 10.082, 16.287], [7.481, 4.312, 16.584], [3.574, 7.209, 16.907], [3.576, 1.467, 16.253], [7.96, 7.212, 16.898], [7.951, 1.468, 16.244], [1.918, 9.112, 17.704], [1.916, 3.053, 17.773], [5.767, 8.58, 17.837], [5.767, 2.608, 17.7], [3.863, 11.531, 18.675], [3.84, 5.531, 18.998], [7.658, 11.526, 18.67], [7.682, 5.554, 18.994], [1.908, 1.458, 19.9], [1.923, 7.264, 19.703], [5.764, 1.412, 20.058], [5.749, 7.111, 20.15], [1.911, 10.103, 20.177], [1.9, 4.261, 20.362], [5.76, 10.043, 20.137], [5.772, 4.249, 20.356]]}, "structure_relaxed_in_r2scan": {"lattice_angstrom": [[7.693, 0.0, 0.0], [0.0, 11.539, 0.0], [1.898, -2.113, 35.237]], "species": ["Sn", "Sn", "Sn", "Sn", "Sn", "Sn", "Sn", "Sn", "Pd", "Pd", "Pd", "Pd", "Pd", "Pd", "Pd", "Pd", "Pd", "Si", "Si", "Si", "Si", "Si", "Si", "Si", "Si", "Si", "Si", "Si", "Si", "Si", "Si", "Si", "Si", "Si", "Si", "Si", "Si", "Si", "Si", "Si", "Si", "Si", "Si", "Si", "Si", "Si", "Si", "Si", "Si", "Si", "Si", "Si", "Si", "Si", "Si", "Si", "Si", "Si", "Si", "Si", "Si", "Si", "Si", "Si", "Si", "Si", "Si", "Si", "Si", "Si", "Si", "Si", "Si", "Si", "Si", "Si", "Si", "Si", "Si", "Si", "Si", "Si", "Si", "Si", "Si", "Si", "Si", "Si", "Si", "Si", "Si", "Si", "Si", "Si", "Si", "Si", "Si", "Si", "Si", "Si", "Si", "Si", "Si", "Si", "Si", "Si", "Si", "Si", "Si", "Si", "Si", "Si", "Si", "Si", "Si", "Si", "Si", "Si", "Si", "Pd", "Pd", "Pd", "Pd", "Pd", "Pd", "Pd", "Pd", "Pd", "Pd", "Sn", "Sn", "Sn", "Sn", "Sn", "Sn", "Sn", "Sn", "Pd", "Pd", "Pd", "Pd", "Pd", "Pd", "Pd", "Pd", "Sn", "Sn", "Sn", "Sn", "Sn", "Sn", "Sn", "Sn", "Pd", "Pd", "Pd", "Pd", "Pd", "Pd", "Pd", "Pd"], "cartesian_positions_angstrom": [[1.934, 10.695, -13.835], [5.791, 10.641, -13.863], [5.794, 4.789, -13.743], [1.926, 4.826, -13.753], [7.713, 2.314, -13.063], [3.851, 2.161, -12.91], [3.852, 7.968, -12.62], [7.7, 7.61, -12.508], [7.693, 11.427, -12.028], [1.839, 9.31, -11.395], [5.863, 9.311, -11.398], [5.548, 6.224, -11.374], [2.16, 6.233, -11.372], [6.211, 3.455, -11.245], [1.532, 3.457, -11.258], [2.465, 0.718, -11.1], [5.238, 0.728, -11.094], [7.703, 5.335, -10.474], [3.851, 10.279, -10.453], [7.7, 1.601, -10.24], [3.851, 5.006, -10.1], [7.696, 10.204, -10.006], [3.85, 2.558, -10.054], [1.878, 5.745, -8.909], [5.826, 5.745, -8.911], [5.664, 9.63, -8.896], [2.035, 9.63, -8.895], [1.895, 1.915, -8.814], [5.808, 1.921, -8.814], [5.761, 7.686, -7.534], [1.932, 7.686, -7.534], [1.954, 11.528, -7.468], [5.742, 11.531, -7.47], [1.884, 3.855, -7.476], [5.814, 3.858, -7.474], [3.849, -0.006, -6.091], [3.849, 3.851, -6.141], [3.847, 7.682, -6.141], [0.001, -0.01, -6.13], [0.002, 3.854, -6.089], [0.0, 7.7, -6.153], [3.846, 1.923, -4.76], [3.846, 5.77, -4.76], [3.846, 9.616, -4.76], [0.0, 1.923, -4.76], [0.0, 5.77, -4.76], [0.0, 9.616, -4.76], [5.77, 9.616, -3.4], [5.77, 1.923, -3.4], [5.77, 5.77, -3.4], [1.923, 9.616, -3.4], [1.923, 1.923, -3.4], [1.923, 5.77, -3.4], [5.77, 11.539, -2.04], [5.77, 3.846, -2.04], [5.77, 7.693, -2.04], [1.923, 11.539, -2.04], [1.923, 3.846, -2.04], [1.923, 7.693, -2.04], [0.0, 7.693, -0.68], [0.0, 0.0, -0.68], [0.0, 3.846, -0.68], [3.846, 7.693, -0.68], [3.846, 0.0, -0.68], [3.846, 3.846, -0.68], [0.0, 9.616, 0.68], [0.0, 1.923, 0.68], [0.0, 5.77, 0.68], [3.846, 9.616, 0.68], [3.846, 1.923, 0.68], [3.846, 5.77, 0.68], [1.923, 5.77, 2.04], [1.923, 9.616, 2.04], [1.923, 1.923, 2.04], [5.77, 5.77, 2.04], [5.77, 9.616, 2.04], [5.77, 1.923, 2.04], [1.923, 7.693, 3.4], [1.923, 11.539, 3.4], [1.923, 3.846, 3.4], [5.77, 7.693, 3.4], [5.77, 11.539, 3.4], [5.77, 3.846, 3.4], [3.846, 3.846, 4.76], [3.846, 7.693, 4.76], [3.846, 0.0, 4.76], [0.0, 3.846, 4.76], [0.0, 7.693, 4.76], [0.0, 0.0, 4.76], [3.846, 5.766, 6.114], [3.847, 9.618, 6.128], [3.843, 1.923, 6.132], [7.691, 5.766, 6.114], [7.69, 9.618, 6.128], [7.694, 1.923, 6.131], [1.922, 9.607, 7.493], [5.769, 9.608, 7.496], [5.769, 1.928, 7.496], [1.922, 1.93, 7.509], [5.769, 5.749, 7.473], [1.922, 5.787, 7.468], [5.768, 11.543, 8.858], [1.921, 11.529, 8.865], [5.768, 3.847, 8.868], [1.922, 3.887, 8.838], [5.768, 7.661, 8.822], [1.922, 7.686, 8.857], [3.85, 11.472, 10.225], [7.685, 11.474, 10.227], [7.71, 3.899, 10.265], [3.827, 3.897, 10.264], [3.862, 7.605, 10.202], [7.675, 7.607, 10.202], [7.791, 1.939, 11.523], [3.745, 1.937, 11.522], [3.934, 9.509, 11.558], [7.6, 9.51, 11.558], [7.689, 5.848, 11.761], [3.846, 5.844, 11.76], [5.769, 4.34, 12.173], [1.92, 4.344, 12.246], [5.768, 1.768, 12.843], [1.921, 1.819, 13.139], [1.921, 9.589, 12.906], [5.766, 9.622, 13.159], [1.924, 6.846, 13.052], [5.764, 6.834, 13.061], [3.826, 11.488, 12.964], [7.708, 11.488, 12.966], [7.619, 3.393, 14.091], [3.916, 3.39, 14.087], [3.811, 8.217, 14.354], [7.724, 8.217, 14.343], [5.763, 0.234, 15.077], [1.92, -0.209, 15.055], [1.924, 5.632, 15.47], [5.765, 6.055, 15.659], [4.06, 10.072, 16.29], [4.01, 4.307, 16.569], [7.471, 10.073, 16.284], [7.523, 4.315, 16.576], [3.613, 7.187, 16.922], [3.614, 1.493, 16.265], [7.926, 7.194, 16.898], [7.914, 1.494, 16.26], [1.92, 9.071, 17.726], [1.915, 3.043, 17.798], [5.769, 8.614, 17.853], [5.767, 2.646, 17.708], [3.858, 11.507, 18.662], [3.854, 5.502, 18.998], [7.665, 11.518, 18.661], [7.66, 5.563, 18.999], [1.924, 1.429, 19.874], [1.943, 7.23, 19.758], [5.75, 1.423, 20.035], [5.721, 7.116, 20.138], [1.897, 10.051, 20.187], [1.888, 4.279, 20.341], [5.774, 10.067, 20.14], [5.78, 4.248, 20.395]]}}, {"contact_face": "(010)", "contact_strains_percent": [-0.8, -5.8], "area_angstrom2": 74.0, "formula": "Pd35Si80Sn32", "electron_barrier_eV": 0.48, "hole_barrier_eV": 0.63, "interface_energy_J_per_m2": 0.99, "rough_electron_barriers_at_the_semiconductors_upper_and_lower_faces_from_the_field_in_its_middle_eV": [0.38, 0.59], "depth_of_the_deepest_atom_whose_bonding_differs_from_the_bulks_angstrom": 4.1, "k_mesh": [4, 4, 1], "largest_force_eV_per_angstrom": 0.054, "relaxation_settled": true, "thickest_mixed_layer_angstrom": 0.1, "contact_atoms": 67, "contact_atoms_over_3.6_angstrom_from_the_semiconductors": 48, "structure_from_the_learned_potential": {"lattice_angstrom": [[3.846, 7.693, 0.0], [-7.693, 3.846, 0.0], [-0.698, 0.224, 38.897]], "species": ["Pd", "Sn", "Sn", "Sn", "Pd", "Sn", "Pd", "Pd", "Sn", "Sn", "Pd", "Pd", "Sn", "Sn", "Pd", "Pd", "Pd", "Si", "Si", "Si", "Si", "Si", "Si", "Si", "Si", "Si", "Si", "Si", "Si", "Si", "Si", "Si", "Si", "Si", "Si", "Si", "Si", "Si", "Si", "Si", "Si", "Si", "Si", "Si", "Si", "Si", "Si", "Si", "Si", "Si", "Si", "Si", "Si", "Si", "Si", "Si", "Si", "Si", "Si", "Si", "Si", "Si", "Si", "Si", "Si", "Si", "Si", "Si", "Si", "Si", "Si", "Si", "Si", "Si", "Si", "Si", "Si", "Si", "Si", "Si", "Si", "Si", "Si", "Si", "Si", "Si", "Si", "Si", "Si", "Si", "Si", "Si", "Si", "Pd", "Si", "Si", "Si", "Si", "Pd", "Pd", "Sn", "Sn", "Pd", "Pd", "Pd", "Sn", "Sn", "Pd", "Pd", "Pd", "Sn", "Sn", "Sn", "Pd", "Sn", "Pd", "Pd", "Pd", "Pd", "Sn", "Sn", "Sn", "Sn", "Sn", "Sn", "Sn", "Sn", "Pd", "Pd", "Pd", "Pd", "Pd", "Pd", "Pd", "Pd", "Sn", "Sn", "Sn", "Sn", "Sn", "Sn", "Sn", "Sn", "Pd", "Pd", "Pd", "Pd"], "cartesian_positions_angstrom": [[0.064, 5.758, -14.375], [-3.1, 9.264, -14.213], [-5.456, 6.668, -14.166], [0.331, 8.586, -14.183], [-3.037, 5.56, -14.243], [-1.228, 3.377, -14.089], [2.727, 7.514, -14.129], [-5.725, 3.964, -13.894], [1.89, 5.503, -12.411], [-1.401, 6.706, -12.377], [-1.187, 9.409, -12.151], [-3.709, 7.771, -11.942], [-3.728, 4.092, -11.981], [-7.499, 3.976, -11.785], [-2.084, 1.908, -11.743], [-0.349, 4.351, -11.597], [-5.888, 6.132, -11.525], [-3.759, 9.48, -10.259], [-3.77, 6.064, -10.204], [-0.144, 2.432, -10.212], [0.012, 8.672, -10.179], [0.024, 6.186, -9.967], [-5.775, 5.84, -8.922], [-1.982, 1.848, -8.902], [-1.851, 9.499, -8.893], [2.037, 5.793, -8.815], [-1.939, 5.819, -8.742], [-5.731, 3.836, -7.612], [-1.986, 3.81, -7.528], [1.899, 3.86, -7.484], [2.01, 7.69, -7.45], [-1.953, 7.706, -7.378], [0.035, 7.696, -6.115], [-3.873, 3.849, -6.143], [-3.893, 7.696, -6.087], [-7.609, 3.847, -6.134], [-0.041, 3.838, -6.148], [0.0, 9.616, -4.76], [-3.846, 5.77, -4.76], [-3.846, 9.616, -4.76], [0.0, 1.923, -4.76], [0.0, 5.77, -4.76], [1.923, 5.77, -3.4], [-1.923, 1.923, -3.4], [-1.923, 5.77, -3.4], [-1.923, 9.616, -3.4], [-5.77, 5.77, -3.4], [1.923, 7.693, -2.04], [-1.923, 3.846, -2.04], [-1.923, 7.693, -2.04], [-5.77, 3.846, -2.04], [-5.77, 7.693, -2.04], [-3.846, 7.693, -0.68], [-7.693, 3.846, -0.68], [0.0, 3.846, -0.68], [0.0, 7.693, -0.68], [-3.846, 3.846, -0.68], [-3.846, 9.616, 0.68], [0.0, 1.923, 0.68], [0.0, 5.77, 0.68], [0.0, 9.616, 0.68], [-3.846, 5.77, 0.68], [-1.923, 5.77, 2.04], [-1.923, 9.616, 2.04], [-5.77, 5.77, 2.04], [1.923, 5.77, 2.04], [-1.923, 1.923, 2.04], [-1.923, 7.693, 3.4], [-5.77, 3.846, 3.4], [-5.77, 7.693, 3.4], [1.923, 7.693, 3.4], [-1.923, 3.846, 3.4], [0.0, 3.846, 4.76], [0.0, 7.693, 4.76], [-3.846, 3.846, 4.76], [-3.846, 7.693, 4.76], [-3.846, 11.539, 4.76], [0.034, 5.766, 6.131], [-0.058, 9.619, 6.118], [-3.854, 5.77, 6.11], [-3.823, 9.62, 6.141], [-0.004, 1.917, 6.119], [-1.972, 1.829, 7.42], [-1.916, 5.846, 7.456], [-5.767, 5.759, 7.474], [1.964, 5.729, 7.5], [-1.933, 9.704, 7.57], [-2.027, 3.805, 8.669], [-5.678, 7.647, 8.844], [1.912, 7.635, 8.882], [-1.871, 7.761, 8.904], [-5.814, 3.944, 8.974], [0.028, 3.826, 10.084], [-1.848, 5.646, 10.263], [-3.778, 7.486, 10.291], [-0.109, 0.419, 10.321], [0.058, 7.359, 10.338], [-3.882, 3.955, 10.363], [-1.753, 2.217, 10.504], [0.462, 5.465, 11.811], [-0.318, 9.377, 11.999], [-3.948, 9.383, 12.128], [-3.898, 5.758, 12.082], [-6.35, 4.009, 12.248], [2.122, 7.727, 12.271], [1.414, 2.914, 12.359], [-1.81, 4.104, 12.615], [-1.969, 9.553, 14.149], [-2.683, 2.111, 14.288], [-4.637, 7.87, 14.328], [-2.198, 6.827, 14.257], [1.255, 6.216, 14.353], [-0.219, 1.027, 14.339], [0.044, 3.813, 14.492], [-4.512, 4.263, 14.356], [2.033, 7.76, 16.415], [-3.709, 5.792, 16.449], [-6.353, 4.052, 16.401], [-0.628, 6.023, 16.377], [-3.832, 9.445, 16.357], [-1.928, 3.668, 16.417], [-0.448, 8.813, 16.337], [-6.131, 6.834, 16.492], [-4.498, 4.197, 18.505], [1.277, 6.164, 18.462], [-0.21, 1.054, 18.482], [-2.138, 6.811, 18.487], [-2.682, 2.096, 18.478], [-4.583, 7.902, 18.495], [-1.968, 9.581, 18.474], [-0.049, 3.838, 18.499], [2.053, 7.748, 20.556], [-3.757, 5.786, 20.553], [-6.373, 4.103, 20.59], [-0.585, 5.987, 20.546], [-3.835, 9.483, 20.546], [-1.923, 3.667, 20.585], [-0.408, 8.779, 20.556], [-6.195, 6.881, 20.574], [-4.521, 4.209, 22.667], [1.305, 6.172, 22.614], [-0.194, 1.032, 22.724], [-2.185, 6.827, 22.552], [-2.674, 2.091, 22.659], [-4.6, 7.903, 22.611], [-1.971, 9.593, 22.633], [-0.036, 3.816, 22.674]]}, "structure_relaxed_in_r2scan": {"lattice_angstrom": [[3.846, 7.693, 0.0], [-7.693, 3.846, 0.0], [-0.704, 0.239, 38.811]], "species": ["Pd", "Sn", "Sn", "Sn", "Pd", "Sn", "Pd", "Pd", "Sn", "Sn", "Pd", "Pd", "Sn", "Sn", "Pd", "Pd", "Pd", "Si", "Si", "Si", "Si", "Si", "Si", "Si", "Si", "Si", "Si", "Si", "Si", "Si", "Si", "Si", "Si", "Si", "Si", "Si", "Si", "Si", "Si", "Si", "Si", "Si", "Si", "Si", "Si", "Si", "Si", "Si", "Si", "Si", "Si", "Si", "Si", "Si", "Si", "Si", "Si", "Si", "Si", "Si", "Si", "Si", "Si", "Si", "Si", "Si", "Si", "Si", "Si", "Si", "Si", "Si", "Si", "Si", "Si", "Si", "Si", "Si", "Si", "Si", "Si", "Si", "Si", "Si", "Si", "Si", "Si", "Si", "Si", "Si", "Si", "Si", "Si", "Pd", "Si", "Si", "Si", "Si", "Pd", "Pd", "Sn", "Sn", "Pd", "Pd", "Pd", "Sn", "Sn", "Pd", "Pd", "Pd", "Sn", "Sn", "Sn", "Pd", "Sn", "Pd", "Pd", "Pd", "Pd", "Sn", "Sn", "Sn", "Sn", "Sn", "Sn", "Sn", "Sn", "Pd", "Pd", "Pd", "Pd", "Pd", "Pd", "Pd", "Pd", "Sn", "Sn", "Sn", "Sn", "Sn", "Sn", "Sn", "Sn", "Pd", "Pd", "Pd", "Pd"], "cartesian_positions_angstrom": [[0.076, 5.744, -14.371], [-3.076, 9.247, -14.212], [-5.432, 6.667, -14.13], [0.335, 8.537, -14.196], [-3.019, 5.533, -14.263], [-1.236, 3.394, -14.066], [2.75, 7.503, -14.178], [-5.741, 3.964, -13.931], [1.939, 5.551, -12.464], [-1.429, 6.678, -12.37], [-1.17, 9.369, -12.185], [-3.739, 7.765, -11.916], [-3.758, 4.068, -12.019], [-7.541, 3.983, -11.784], [-2.054, 1.94, -11.773], [-0.258, 4.376, -11.584], [-5.916, 6.078, -11.472], [-3.769, 9.496, -10.241], [-3.789, 6.029, -10.208], [-0.157, 2.48, -10.152], [0.026, 8.667, -10.193], [0.029, 6.196, -9.945], [-5.793, 5.849, -8.892], [-2.002, 1.848, -8.887], [-1.841, 9.494, -8.901], [2.036, 5.79, -8.796], [-1.959, 5.807, -8.743], [-5.737, 3.83, -7.61], [-1.987, 3.804, -7.518], [1.904, 3.86, -7.465], [2.005, 7.693, -7.44], [-1.959, 7.704, -7.384], [0.029, 7.694, -6.118], [-3.878, 3.853, -6.141], [-3.885, 7.698, -6.078], [-7.613, 3.843, -6.132], [-0.041, 3.838, -6.142], [0.0, 9.616, -4.76], [-3.846, 5.77, -4.76], [-3.846, 9.616, -4.76], [0.0, 1.923, -4.76], [0.0, 5.77, -4.76], [1.923, 5.77, -3.4], [-1.923, 1.923, -3.4], [-1.923, 5.77, -3.4], [-1.923, 9.616, -3.4], [-5.77, 5.77, -3.4], [1.923, 7.693, -2.04], [-1.923, 3.846, -2.04], [-1.923, 7.693, -2.04], [-5.77, 3.846, -2.04], [-5.77, 7.693, -2.04], [-3.846, 7.693, -0.68], [-7.693, 3.846, -0.68], [0.0, 3.846, -0.68], [0.0, 7.693, -0.68], [-3.846, 3.846, -0.68], [-3.846, 9.616, 0.68], [0.0, 1.923, 0.68], [0.0, 5.77, 0.68], [0.0, 9.616, 0.68], [-3.846, 5.77, 0.68], [-1.923, 5.77, 2.04], [-1.923, 9.616, 2.04], [-5.77, 5.77, 2.04], [1.923, 5.77, 2.04], [-1.923, 1.923, 2.04], [-1.923, 7.693, 3.4], [-5.77, 3.846, 3.4], [-5.77, 7.693, 3.4], [1.923, 7.693, 3.4], [-1.923, 3.846, 3.4], [0.0, 3.846, 4.76], [0.0, 7.693, 4.76], [-3.846, 3.846, 4.76], [-3.846, 7.693, 4.76], [-3.846, 11.539, 4.76], [0.03, 5.768, 6.133], [-0.052, 9.614, 6.122], [-3.854, 5.769, 6.111], [-3.82, 9.622, 6.137], [-0.003, 1.918, 6.125], [-1.966, 1.826, 7.429], [-1.918, 5.83, 7.45], [-5.766, 5.773, 7.481], [1.967, 5.753, 7.497], [-1.936, 9.688, 7.57], [-2.11, 3.79, 8.676], [-5.682, 7.678, 8.841], [1.914, 7.647, 8.917], [-1.893, 7.738, 8.888], [-5.835, 3.944, 8.964], [0.051, 3.883, 10.119], [-1.826, 5.631, 10.232], [-3.8, 7.531, 10.291], [-0.076, 0.406, 10.354], [0.035, 7.368, 10.332], [-3.896, 3.95, 10.332], [-1.66, 2.237, 10.518], [0.417, 5.526, 11.858], [-0.294, 9.406, 11.984], [-3.918, 9.39, 12.165], [-3.929, 5.755, 12.046], [-6.398, 4.034, 12.354], [2.121, 7.748, 12.288], [1.385, 2.925, 12.341], [-1.846, 4.114, 12.644], [-1.931, 9.502, 14.155], [-2.697, 2.102, 14.301], [-4.623, 7.864, 14.325], [-2.178, 6.818, 14.297], [1.3, 6.202, 14.358], [-0.234, 1.066, 14.398], [0.036, 3.829, 14.494], [-4.532, 4.239, 14.375], [2.047, 7.724, 16.421], [-3.709, 5.785, 16.428], [-6.356, 4.065, 16.424], [-0.614, 6.021, 16.39], [-3.813, 9.436, 16.358], [-1.922, 3.673, 16.417], [-0.432, 8.794, 16.353], [-6.127, 6.848, 16.477], [-4.494, 4.189, 18.48], [1.29, 6.142, 18.452], [-0.218, 1.053, 18.469], [-2.145, 6.827, 18.445], [-2.681, 2.11, 18.463], [-4.594, 7.905, 18.482], [-1.956, 9.57, 18.467], [-0.037, 3.806, 18.498], [2.067, 7.728, 20.52], [-3.737, 5.773, 20.498], [-6.368, 4.104, 20.536], [-0.585, 6.004, 20.482], [-3.825, 9.482, 20.509], [-1.913, 3.673, 20.552], [-0.392, 8.778, 20.532], [-6.186, 6.863, 20.558], [-4.52, 4.201, 22.594], [1.3, 6.144, 22.542], [-0.203, 1.053, 22.64], [-2.182, 6.823, 22.487], [-2.678, 2.124, 22.616], [-4.598, 7.909, 22.554], [-1.959, 9.581, 22.567], [-0.038, 3.795, 22.627]]}}], "notes_on_the_results": {"notes": ["the search could add or remove atoms at the chemical potentials given, as if from a reservoir, and the interface energy includes what that gained; had the two crystals been their only source, with pure elements left over, the same cells would give 1.11 J/m², or less if those elements reacted in turn"]}, "run_times": ["structure search with the learned potential PET-MAD, 3 runs (147 to 168 atoms): 958 to 1,268 s each on 16 vCPUs (AMD EPYC).", "r²SCAN relaxation in our DFT code, 3 runs (147 to 168 atoms): 163 to 257 s each on 16 vCPUs (AMD EPYC, Intel Xeon).", "r²SCAN single point in our DFT code (168 atoms): 421 s on 16 vCPUs (AMD EPYC).", "r²SCAN single point in our DFT code, 2 runs (147 to 161 atoms): 256 to 269 s each on 16 vCPUs (AMD EPYC, Intel Xeon)."]}